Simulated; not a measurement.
{"series": "the Ga vacancy in a stack of Al₂SiO₅ on GaN(0001), by its depth at interface 1, the Ga face, (0001), of GaN under Al₂SiO₅", "what_changes": "its depth, and with it the local bonds and strain, and the potential of any built-in field, which in a glass is an accident of this small cell", "about": "These values are gathered from the members' own records, and the series may have further members that aren't given here. A pair of members is compared in the methods that have both. The methods disagree on it if two put it in opposite orders, each by more than any stated margin, and it's otherwise too close to tell if one is within that margin. Signs are counted likewise. A percentage is null where the mean size is within the margin. Agreement between methods doesn't show that they're right.", "quantities": [{"quantity": "the level +4/+3, in eV over the valence edge of GaN", "methods_and_checks": ["Plane-wave PAW DFT, with waves that fade out about a cutoff of 510 eV and end at 561, the one k-point (¼, ¼, ¼) and 0.01 eV of Gaussian smearing. The meta-GGA r²SCAN and the screened hybrid HSE06 each relaxed all the atoms, at a fixed lattice. Each cell is a periodic stack of 200 to 350 atoms or so, and a charge's images are corrected for in a model of layered dielectrics. Each charge has the lowest form that a search found near that site with the charge kept at the defect. Where a level lies outside the stack's gap, one of its charges is only metastable, and may lie several eV over a form that gives its carrier to the bands. A layer's band edges are calculated apart, in the same functional on a k-mesh, and lined up by the potential at its inner atoms. They are the bulk material's, and lack a thin layer's confinement, though a monolayer's are those of the lone sheet. A crystal's have r²SCAN's shift from spin–orbit coupling, which nothing else has, and a glass's lie in the tails of its bands. Against 10 measured levels of dangling bonds at Si and SiC under SiO₂, HSE06 was 0.58 eV off on average (28% of the gap). That failed our check, as it did no better between like cases than predicting no change. On Si its +1/0 levels were on average 0.31 eV too low (28%), and its 0/−1 levels 0.13 eV too high (12%). On SiC those of a C adatom over a second-layer C, which may not be the measured centre, were 2.01 eV too high (62%). On the hollow site, which was tried afterwards, its +1/0 level was 0.43 eV too low (13%), and its 0/−1 level 0.92 eV too high (28%). Against 46 measured levels of main-group defects in bulk crystals, placed in the middle of such stacks' channels, HSE06 gave a value for 43, and was 0.13 eV off on average (7% of the gap). That missed our marks, but beat predicting no change between like cases. Against 24 measured levels of transition metals placed likewise, HSE06 was 0.18 eV off on average (13% of the gap). That passed our check. Against 9 measured levels in insulators, which are less surely assigned, HSE06 gave a value for 7, and was 0.54 eV off on average (8% of the insulator's calculated gap), mostly too low. That missed our marks, but beat predicting no change between like cases. Against 36 measured valence offsets at insulators, HSE06 was 0.73 eV off on average (36% of their size), mostly too low. That missed our marks, but beat predicting no change between like cases. HSE06's isotropic hyperfine couplings were a median of 22% from 9 measured ones. That missed our marks, but beat predicting no change between like cases."], "members": [{"member": "6.1 Å into the GaN from interface 1, the Ga face, (0001), of GaN under Al₂SiO₅ (at Ga77, which was bonded to four N)", "note": "In HSE06's charge +4, +3 and +2 a neighbouring N has moved into the vacant site and left its own, which makes another defect. So a level between such a charge and another joins two different defects. A cell of twice the area moves HSE06's energy of charge +4 by +0.20 eV and +3 by +0.17 eV, so the values aren't converged to better than that.", "HSE06": 0.09, "HISS": 0.52, "TASK": -0.47, "r²SCAN": -0.41}, {"member": "3.5 Å into the GaN from interface 1, the Ga face, (0001), of GaN under Al₂SiO₅ (at Ga113, which was bonded to four N)", "note": "In HSE06's charge +4, +3 and +2 a neighbouring N has moved into the vacant site and left its own, which makes another defect. So a level between such a charge and another joins two different defects. In HSE06 these atoms have left their sites in the clean stack, by up to 2.5 Å: in charge +4, +3 and +2, O247; in charge +1, N128 and O247. The energies and levels of such a charge include that rearrangement. In charge +1 the atoms ended in different forms in HSE06 and r²SCAN, so part of their difference is one of structure. ", "HSE06": 0.56, "HISS": 0.97, "TASK": 0.08, "r²SCAN": -0.01}, {"member": "0.8 Å into the GaN from interface 1, the Ga face, (0001), of GaN under Al₂SiO₅ (at Ga141, which was bonded to three N and one O)", "note": "In HSE06's charge +4, +3 and +2 a neighbouring N has moved into the vacant site and left its own, which makes another defect. So a level between such a charge and another joins two different defects. In HSE06 these atoms have left their sites in the clean stack, by up to 1.8 Å: in charge +4, +3 and +2, O161. The energies and levels of such a charge include that rearrangement. A cell of twice the area moves HSE06's energy of charge +4 by +0.23 eV, +3 by +0.29 eV and +2 by +0.17 eV, so the values aren't converged to better than that. In a cell of twice the area, charge +2 relaxed to other bonds, which is part of its change there.", "HSE06": 0.08, "HISS": 0.6, "TASK": -0.56, "r²SCAN": -0.48}], "agreement": {"margin": 0.05, "HISS against HSE06": {"on_each_member's_sign": {"agree": 3, "disagree": 0}, "on_each_pair's_order": {"agree": 2, "disagree": 0, "too_close_to_tell": 1}, "mean_difference": 0.453, "mean_absolute_difference_as_percent_of_the_mean_size": 186.3, "mean_absolute_difference_in_changes_between_members_as_percent_of_their_mean_size": 22.9}, "TASK against HSE06": {"on_each_member's_sign": {"agree": 1, "disagree": 2}, "on_each_pair's_order": {"agree": 2, "disagree": 0, "too_close_to_tell": 1}, "mean_difference": -0.56, "mean_absolute_difference_as_percent_of_the_mean_size": 230.1, "mean_absolute_difference_in_changes_between_members_as_percent_of_their_mean_size": 33.3}, "r²SCAN against HSE06": {"on_each_member's_sign": {"agree": 0, "disagree": 2, "too_close_to_tell": 1}, "on_each_pair's_order": {"agree": 2, "disagree": 0, "too_close_to_tell": 1}, "mean_difference": -0.543, "mean_absolute_difference_as_percent_of_the_mean_size": 223.3, "mean_absolute_difference_in_changes_between_members_as_percent_of_their_mean_size": 14.6}}}, {"quantity": "the level +3/+2, in eV over the valence edge of GaN", "methods_and_checks": ["Plane-wave PAW DFT, with waves that fade out about a cutoff of 510 eV and end at 561, the one k-point (¼, ¼, ¼) and 0.01 eV of Gaussian smearing. The meta-GGA r²SCAN and the screened hybrid HSE06 each relaxed all the atoms, at a fixed lattice. Each cell is a periodic stack of 200 to 350 atoms or so, and a charge's images are corrected for in a model of layered dielectrics. Each charge has the lowest form that a search found near that site with the charge kept at the defect. Where a level lies outside the stack's gap, one of its charges is only metastable, and may lie several eV over a form that gives its carrier to the bands. A layer's band edges are calculated apart, in the same functional on a k-mesh, and lined up by the potential at its inner atoms. They are the bulk material's, and lack a thin layer's confinement, though a monolayer's are those of the lone sheet. A crystal's have r²SCAN's shift from spin–orbit coupling, which nothing else has, and a glass's lie in the tails of its bands. Against 10 measured levels of dangling bonds at Si and SiC under SiO₂, HSE06 was 0.58 eV off on average (28% of the gap). That failed our check, as it did no better between like cases than predicting no change. On Si its +1/0 levels were on average 0.31 eV too low (28%), and its 0/−1 levels 0.13 eV too high (12%). On SiC those of a C adatom over a second-layer C, which may not be the measured centre, were 2.01 eV too high (62%). On the hollow site, which was tried afterwards, its +1/0 level was 0.43 eV too low (13%), and its 0/−1 level 0.92 eV too high (28%). Against 46 measured levels of main-group defects in bulk crystals, placed in the middle of such stacks' channels, HSE06 gave a value for 43, and was 0.13 eV off on average (7% of the gap). That missed our marks, but beat predicting no change between like cases. Against 24 measured levels of transition metals placed likewise, HSE06 was 0.18 eV off on average (13% of the gap). That passed our check. Against 9 measured levels in insulators, which are less surely assigned, HSE06 gave a value for 7, and was 0.54 eV off on average (8% of the insulator's calculated gap), mostly too low. That missed our marks, but beat predicting no change between like cases. Against 36 measured valence offsets at insulators, HSE06 was 0.73 eV off on average (36% of their size), mostly too low. That missed our marks, but beat predicting no change between like cases. HSE06's isotropic hyperfine couplings were a median of 22% from 9 measured ones. That missed our marks, but beat predicting no change between like cases."], "members": [{"member": "6.1 Å into the GaN from interface 1, the Ga face, (0001), of GaN under Al₂SiO₅ (at Ga77, which was bonded to four N)", "note": "In HSE06 these two charges are never the lowest together. In HSE06's charge +4, +3 and +2 a neighbouring N has moved into the vacant site and left its own, which makes another defect. So a level between such a charge and another joins two different defects. A cell of twice the area moves HSE06's energy of charge +4 by +0.20 eV and +3 by +0.17 eV, so the values aren't converged to better than that.", "HSE06": 1.05, "HISS": 1.36, "TASK": 0.5, "r²SCAN": 0.46}, {"member": "3.5 Å into the GaN from interface 1, the Ga face, (0001), of GaN under Al₂SiO₅ (at Ga113, which was bonded to four N)", "note": "In HSE06's charge +4, +3 and +2 a neighbouring N has moved into the vacant site and left its own, which makes another defect. So a level between such a charge and another joins two different defects. In HSE06 these atoms have left their sites in the clean stack, by up to 2.5 Å: in charge +4, +3 and +2, O247; in charge +1, N128 and O247. The energies and levels of such a charge include that rearrangement. In charge +1 the atoms ended in different forms in HSE06 and r²SCAN, so part of their difference is one of structure. ", "HSE06": 1.42, "HISS": 1.63, "TASK": 0.7, "r²SCAN": 0.76}, {"member": "0.8 Å into the GaN from interface 1, the Ga face, (0001), of GaN under Al₂SiO₅ (at Ga141, which was bonded to three N and one O)", "note": "In HSE06 these two charges are never the lowest together. In HSE06's charge +4, +3 and +2 a neighbouring N has moved into the vacant site and left its own, which makes another defect. So a level between such a charge and another joins two different defects. In HSE06 these atoms have left their sites in the clean stack, by up to 1.8 Å: in charge +4, +3 and +2, O161. The energies and levels of such a charge include that rearrangement. A cell of twice the area moves HSE06's energy of charge +4 by +0.23 eV, +3 by +0.29 eV and +2 by +0.17 eV, so the values aren't converged to better than that. In a cell of twice the area, charge +2 relaxed to other bonds, which is part of its change there.", "HSE06": 1.49, "HISS": 1.79, "TASK": 0.93, "r²SCAN": 0.9}], "agreement": {"margin": 0.05, "HISS against HSE06": {"on_each_member's_sign": {"agree": 3, "disagree": 0}, "on_each_pair's_order": {"agree": 3, "disagree": 0}, "mean_difference": 0.273, "mean_absolute_difference_as_percent_of_the_mean_size": 20.7, "mean_absolute_difference_in_changes_between_members_as_percent_of_their_mean_size": 22.7}, "TASK against HSE06": {"on_each_member's_sign": {"agree": 3, "disagree": 0}, "on_each_pair's_order": {"agree": 3, "disagree": 0}, "mean_difference": -0.61, "mean_absolute_difference_as_percent_of_the_mean_size": 46.2, "mean_absolute_difference_in_changes_between_members_as_percent_of_their_mean_size": 38.6}, "r²SCAN against HSE06": {"on_each_member's_sign": {"agree": 3, "disagree": 0}, "on_each_pair's_order": {"agree": 3, "disagree": 0}, "mean_difference": -0.613, "mean_absolute_difference_as_percent_of_the_mean_size": 46.5, "mean_absolute_difference_in_changes_between_members_as_percent_of_their_mean_size": 15.9}}}, {"quantity": "the level +3/0, in eV over the valence edge of GaN", "methods_and_checks": ["Plane-wave PAW DFT, with waves that fade out about a cutoff of 510 eV and end at 561, the one k-point (¼, ¼, ¼) and 0.01 eV of Gaussian smearing. The meta-GGA r²SCAN and the screened hybrid HSE06 each relaxed all the atoms, at a fixed lattice. Each cell is a periodic stack of 200 to 350 atoms or so, and a charge's images are corrected for in a model of layered dielectrics. Each charge has the lowest form that a search found near that site with the charge kept at the defect. Where a level lies outside the stack's gap, one of its charges is only metastable, and may lie several eV over a form that gives its carrier to the bands. A layer's band edges are calculated apart, in the same functional on a k-mesh, and lined up by the potential at its inner atoms. They are the bulk material's, and lack a thin layer's confinement, though a monolayer's are those of the lone sheet. A crystal's have r²SCAN's shift from spin–orbit coupling, which nothing else has, and a glass's lie in the tails of its bands. Against 10 measured levels of dangling bonds at Si and SiC under SiO₂, HSE06 was 0.58 eV off on average (28% of the gap). That failed our check, as it did no better between like cases than predicting no change. On Si its +1/0 levels were on average 0.31 eV too low (28%), and its 0/−1 levels 0.13 eV too high (12%). On SiC those of a C adatom over a second-layer C, which may not be the measured centre, were 2.01 eV too high (62%). On the hollow site, which was tried afterwards, its +1/0 level was 0.43 eV too low (13%), and its 0/−1 level 0.92 eV too high (28%). Against 46 measured levels of main-group defects in bulk crystals, placed in the middle of such stacks' channels, HSE06 gave a value for 43, and was 0.13 eV off on average (7% of the gap). That missed our marks, but beat predicting no change between like cases. Against 24 measured levels of transition metals placed likewise, HSE06 was 0.18 eV off on average (13% of the gap). That passed our check. Against 9 measured levels in insulators, which are less surely assigned, HSE06 gave a value for 7, and was 0.54 eV off on average (8% of the insulator's calculated gap), mostly too low. That missed our marks, but beat predicting no change between like cases. Against 36 measured valence offsets at insulators, HSE06 was 0.73 eV off on average (36% of their size), mostly too low. That missed our marks, but beat predicting no change between like cases. HSE06's isotropic hyperfine couplings were a median of 22% from 9 measured ones. That missed our marks, but beat predicting no change between like cases."], "members": [{"member": "6.1 Å into the GaN from interface 1, the Ga face, (0001), of GaN under Al₂SiO₅ (at Ga77, which was bonded to four N)", "note": "In HSE06's charge +4, +3 and +2 a neighbouring N has moved into the vacant site and left its own, which makes another defect. So a level between such a charge and another joins two different defects. A cell of twice the area moves HSE06's energy of charge +4 by +0.20 eV and +3 by +0.17 eV, so the values aren't converged to better than that.", "HSE06": 0.9, "HISS": 1.1, "TASK": 0.17, "r²SCAN": 0.17}, {"member": "0.8 Å into the GaN from interface 1, the Ga face, (0001), of GaN under Al₂SiO₅ (at Ga141, which was bonded to three N and one O)", "note": "In HSE06's charge +4, +3 and +2 a neighbouring N has moved into the vacant site and left its own, which makes another defect. So a level between such a charge and another joins two different defects. In HSE06 these atoms have left their sites in the clean stack, by up to 1.8 Å: in charge +4, +3 and +2, O161. The energies and levels of such a charge include that rearrangement. A cell of twice the area moves HSE06's energy of charge +4 by +0.23 eV, +3 by +0.29 eV and +2 by +0.17 eV, so the values aren't converged to better than that. In a cell of twice the area, charge +2 relaxed to other bonds, which is part of its change there.", "HSE06": 1.37, "HISS": 1.57, "TASK": 0.81, "r²SCAN": 0.72}], "agreement": {"margin": 0.05, "HISS against HSE06": {"on_each_member's_sign": {"agree": 2, "disagree": 0}, "on_each_pair's_order": {"agree": 1, "disagree": 0}, "mean_difference": 0.2, "mean_absolute_difference_as_percent_of_the_mean_size": 17.6, "mean_absolute_difference_in_changes_between_members_as_percent_of_their_mean_size": 0.0}, "TASK against HSE06": {"on_each_member's_sign": {"agree": 2, "disagree": 0}, "on_each_pair's_order": {"agree": 1, "disagree": 0}, "mean_difference": -0.645, "mean_absolute_difference_as_percent_of_the_mean_size": 56.8, "mean_absolute_difference_in_changes_between_members_as_percent_of_their_mean_size": 36.2}, "r²SCAN against HSE06": {"on_each_member's_sign": {"agree": 2, "disagree": 0}, "on_each_pair's_order": {"agree": 1, "disagree": 0}, "mean_difference": -0.69, "mean_absolute_difference_as_percent_of_the_mean_size": 60.8, "mean_absolute_difference_in_changes_between_members_as_percent_of_their_mean_size": 17.0}}}, {"quantity": "the level +2/+1, in eV over the valence edge of GaN", "methods_and_checks": ["Plane-wave PAW DFT, with waves that fade out about a cutoff of 510 eV and end at 561, the one k-point (¼, ¼, ¼) and 0.01 eV of Gaussian smearing. The meta-GGA r²SCAN and the screened hybrid HSE06 each relaxed all the atoms, at a fixed lattice. Each cell is a periodic stack of 200 to 350 atoms or so, and a charge's images are corrected for in a model of layered dielectrics. Each charge has the lowest form that a search found near that site with the charge kept at the defect. Where a level lies outside the stack's gap, one of its charges is only metastable, and may lie several eV over a form that gives its carrier to the bands. A layer's band edges are calculated apart, in the same functional on a k-mesh, and lined up by the potential at its inner atoms. They are the bulk material's, and lack a thin layer's confinement, though a monolayer's are those of the lone sheet. A crystal's have r²SCAN's shift from spin–orbit coupling, which nothing else has, and a glass's lie in the tails of its bands. Against 10 measured levels of dangling bonds at Si and SiC under SiO₂, HSE06 was 0.58 eV off on average (28% of the gap). That failed our check, as it did no better between like cases than predicting no change. On Si its +1/0 levels were on average 0.31 eV too low (28%), and its 0/−1 levels 0.13 eV too high (12%). On SiC those of a C adatom over a second-layer C, which may not be the measured centre, were 2.01 eV too high (62%). On the hollow site, which was tried afterwards, its +1/0 level was 0.43 eV too low (13%), and its 0/−1 level 0.92 eV too high (28%). Against 46 measured levels of main-group defects in bulk crystals, placed in the middle of such stacks' channels, HSE06 gave a value for 43, and was 0.13 eV off on average (7% of the gap). That missed our marks, but beat predicting no change between like cases. Against 24 measured levels of transition metals placed likewise, HSE06 was 0.18 eV off on average (13% of the gap). That passed our check. Against 9 measured levels in insulators, which are less surely assigned, HSE06 gave a value for 7, and was 0.54 eV off on average (8% of the insulator's calculated gap), mostly too low. That missed our marks, but beat predicting no change between like cases. Against 36 measured valence offsets at insulators, HSE06 was 0.73 eV off on average (36% of their size), mostly too low. That missed our marks, but beat predicting no change between like cases. HSE06's isotropic hyperfine couplings were a median of 22% from 9 measured ones. That missed our marks, but beat predicting no change between like cases."], "members": [{"member": "6.1 Å into the GaN from interface 1, the Ga face, (0001), of GaN under Al₂SiO₅ (at Ga77, which was bonded to four N)", "note": "In HSE06 these two charges are never the lowest together. In HSE06's charge +4, +3 and +2 a neighbouring N has moved into the vacant site and left its own, which makes another defect. So a level between such a charge and another joins two different defects. A cell of twice the area moves HSE06's energy of charge +4 by +0.20 eV and +3 by +0.17 eV, so the values aren't converged to better than that.", "HSE06": 0.97, "HISS": 0.72, "TASK": -0.02, "r²SCAN": -0.01}, {"member": "3.5 Å into the GaN from interface 1, the Ga face, (0001), of GaN under Al₂SiO₅ (at Ga113, which was bonded to four N)", "note": "In HSE06 these two charges are never the lowest together. In HSE06's charge +4, +3 and +2 a neighbouring N has moved into the vacant site and left its own, which makes another defect. So a level between such a charge and another joins two different defects. In HSE06 these atoms have left their sites in the clean stack, by up to 2.5 Å: in charge +4, +3 and +2, O247; in charge +1, N128 and O247. The energies and levels of such a charge include that rearrangement. In charge +1 the atoms ended in different forms in HSE06 and r²SCAN, so part of their difference is one of structure. ", "HSE06": 2.11, "HISS": 2.23, "TASK": 1.56, "r²SCAN": 1.51}, {"member": "0.8 Å into the GaN from interface 1, the Ga face, (0001), of GaN under Al₂SiO₅ (at Ga141, which was bonded to three N and one O)", "note": "In HSE06 these two charges are never the lowest together. In HSE06's charge +4, +3 and +2 a neighbouring N has moved into the vacant site and left its own, which makes another defect. So a level between such a charge and another joins two different defects. In HSE06 these atoms have left their sites in the clean stack, by up to 1.8 Å: in charge +4, +3 and +2, O161. The energies and levels of such a charge include that rearrangement. A cell of twice the area moves HSE06's energy of charge +4 by +0.23 eV, +3 by +0.29 eV and +2 by +0.17 eV, so the values aren't converged to better than that. In a cell of twice the area, charge +2 relaxed to other bonds, which is part of its change there.", "HSE06": 1.23, "HISS": 1.6, "TASK": 1.1, "r²SCAN": 0.74}], "agreement": {"margin": 0.05, "HISS against HSE06": {"on_each_member's_sign": {"agree": 3, "disagree": 0}, "on_each_pair's_order": {"agree": 3, "disagree": 0}, "mean_difference": 0.08, "mean_absolute_difference_as_percent_of_the_mean_size": 17.2, "mean_absolute_difference_in_changes_between_members_as_percent_of_their_mean_size": 54.4}, "TASK against HSE06": {"on_each_member's_sign": {"agree": 2, "disagree": 0, "too_close_to_tell": 1}, "on_each_pair's_order": {"agree": 3, "disagree": 0}, "mean_difference": -0.557, "mean_absolute_difference_as_percent_of_the_mean_size": 38.7, "mean_absolute_difference_in_changes_between_members_as_percent_of_their_mean_size": 75.4}, "r²SCAN against HSE06": {"on_each_member's_sign": {"agree": 2, "disagree": 0, "too_close_to_tell": 1}, "on_each_pair's_order": {"agree": 3, "disagree": 0}, "mean_difference": -0.69, "mean_absolute_difference_as_percent_of_the_mean_size": 48.0, "mean_absolute_difference_in_changes_between_members_as_percent_of_their_mean_size": 43.0}}}, {"quantity": "the level +1/0, in eV over the valence edge of GaN", "methods_and_checks": ["Plane-wave PAW DFT, with waves that fade out about a cutoff of 510 eV and end at 561, the one k-point (¼, ¼, ¼) and 0.01 eV of Gaussian smearing. The meta-GGA r²SCAN and the screened hybrid HSE06 each relaxed all the atoms, at a fixed lattice. Each cell is a periodic stack of 200 to 350 atoms or so, and a charge's images are corrected for in a model of layered dielectrics. Each charge has the lowest form that a search found near that site with the charge kept at the defect. Where a level lies outside the stack's gap, one of its charges is only metastable, and may lie several eV over a form that gives its carrier to the bands. A layer's band edges are calculated apart, in the same functional on a k-mesh, and lined up by the potential at its inner atoms. They are the bulk material's, and lack a thin layer's confinement, though a monolayer's are those of the lone sheet. A crystal's have r²SCAN's shift from spin–orbit coupling, which nothing else has, and a glass's lie in the tails of its bands. Against 10 measured levels of dangling bonds at Si and SiC under SiO₂, HSE06 was 0.58 eV off on average (28% of the gap). That failed our check, as it did no better between like cases than predicting no change. On Si its +1/0 levels were on average 0.31 eV too low (28%), and its 0/−1 levels 0.13 eV too high (12%). On SiC those of a C adatom over a second-layer C, which may not be the measured centre, were 2.01 eV too high (62%). On the hollow site, which was tried afterwards, its +1/0 level was 0.43 eV too low (13%), and its 0/−1 level 0.92 eV too high (28%). Against 46 measured levels of main-group defects in bulk crystals, placed in the middle of such stacks' channels, HSE06 gave a value for 43, and was 0.13 eV off on average (7% of the gap). That missed our marks, but beat predicting no change between like cases. Against 24 measured levels of transition metals placed likewise, HSE06 was 0.18 eV off on average (13% of the gap). That passed our check. Against 9 measured levels in insulators, which are less surely assigned, HSE06 gave a value for 7, and was 0.54 eV off on average (8% of the insulator's calculated gap), mostly too low. That missed our marks, but beat predicting no change between like cases. Against 36 measured valence offsets at insulators, HSE06 was 0.73 eV off on average (36% of their size), mostly too low. That missed our marks, but beat predicting no change between like cases. HSE06's isotropic hyperfine couplings were a median of 22% from 9 measured ones. That missed our marks, but beat predicting no change between like cases."], "members": [{"member": "6.1 Å into the GaN from interface 1, the Ga face, (0001), of GaN under Al₂SiO₅ (at Ga77, which was bonded to four N)", "note": "In HSE06 these two charges are never the lowest together. In HSE06's charge +4, +3 and +2 a neighbouring N has moved into the vacant site and left its own, which makes another defect. So a level between such a charge and another joins two different defects. A cell of twice the area moves HSE06's energy of charge +4 by +0.20 eV and +3 by +0.17 eV, so the values aren't converged to better than that.", "HSE06": 0.69, "HISS": 1.21, "TASK": 0.04, "r²SCAN": 0.05}, {"member": "3.5 Å into the GaN from interface 1, the Ga face, (0001), of GaN under Al₂SiO₅ (at Ga113, which was bonded to four N)", "note": "In HSE06 these two charges are never the lowest together. In HSE06's charge +4, +3 and +2 a neighbouring N has moved into the vacant site and left its own, which makes another defect. So a level between such a charge and another joins two different defects. In HSE06 these atoms have left their sites in the clean stack, by up to 2.5 Å: in charge +4, +3 and +2, O247; in charge +1, N128 and O247. The energies and levels of such a charge include that rearrangement. In charge +1 the atoms ended in different forms in HSE06 and r²SCAN, so part of their difference is one of structure. ", "HSE06": 2.19, "HISS": 2.4, "TASK": 1.34, "r²SCAN": 1.17}, {"member": "0.8 Å into the GaN from interface 1, the Ga face, (0001), of GaN under Al₂SiO₅ (at Ga141, which was bonded to three N and one O)", "note": "In HSE06 these two charges are never the lowest together. In HSE06's charge +4, +3 and +2 a neighbouring N has moved into the vacant site and left its own, which makes another defect. So a level between such a charge and another joins two different defects. In HSE06 these atoms have left their sites in the clean stack, by up to 1.8 Å: in charge +4, +3 and +2, O161. The energies and levels of such a charge include that rearrangement. A cell of twice the area moves HSE06's energy of charge +4 by +0.23 eV, +3 by +0.29 eV and +2 by +0.17 eV, so the values aren't converged to better than that. In a cell of twice the area, charge +2 relaxed to other bonds, which is part of its change there.", "HSE06": 1.41, "HISS": 1.31, "TASK": 0.4, "r²SCAN": 0.51}], "agreement": {"margin": 0.05, "HISS against HSE06": {"on_each_member's_sign": {"agree": 3, "disagree": 0}, "on_each_pair's_order": {"agree": 3, "disagree": 0}, "mean_difference": 0.21, "mean_absolute_difference_as_percent_of_the_mean_size": 19.3, "mean_absolute_difference_in_changes_between_members_as_percent_of_their_mean_size": 41.3}, "TASK against HSE06": {"on_each_member's_sign": {"agree": 2, "disagree": 0, "too_close_to_tell": 1}, "on_each_pair's_order": {"agree": 3, "disagree": 0}, "mean_difference": -0.837, "mean_absolute_difference_as_percent_of_the_mean_size": 58.5, "mean_absolute_difference_in_changes_between_members_as_percent_of_their_mean_size": 24.0}, "r²SCAN against HSE06": {"on_each_member's_sign": {"agree": 2, "disagree": 0, "too_close_to_tell": 1}, "on_each_pair's_order": {"agree": 3, "disagree": 0}, "mean_difference": -0.853, "mean_absolute_difference_as_percent_of_the_mean_size": 59.7, "mean_absolute_difference_in_changes_between_members_as_percent_of_their_mean_size": 25.3}}}, {"quantity": "the level 0/−1, in eV over the valence edge of GaN", "methods_and_checks": ["Plane-wave PAW DFT, with waves that fade out about a cutoff of 510 eV and end at 561, the one k-point (¼, ¼, ¼) and 0.01 eV of Gaussian smearing. The meta-GGA r²SCAN and the screened hybrid HSE06 each relaxed all the atoms, at a fixed lattice. Each cell is a periodic stack of 200 to 350 atoms or so, and a charge's images are corrected for in a model of layered dielectrics. Each charge has the lowest form that a search found near that site with the charge kept at the defect. Where a level lies outside the stack's gap, one of its charges is only metastable, and may lie several eV over a form that gives its carrier to the bands. A layer's band edges are calculated apart, in the same functional on a k-mesh, and lined up by the potential at its inner atoms. They are the bulk material's, and lack a thin layer's confinement, though a monolayer's are those of the lone sheet. A crystal's have r²SCAN's shift from spin–orbit coupling, which nothing else has, and a glass's lie in the tails of its bands. Against 10 measured levels of dangling bonds at Si and SiC under SiO₂, HSE06 was 0.58 eV off on average (28% of the gap). That failed our check, as it did no better between like cases than predicting no change. On Si its +1/0 levels were on average 0.31 eV too low (28%), and its 0/−1 levels 0.13 eV too high (12%). On SiC those of a C adatom over a second-layer C, which may not be the measured centre, were 2.01 eV too high (62%). On the hollow site, which was tried afterwards, its +1/0 level was 0.43 eV too low (13%), and its 0/−1 level 0.92 eV too high (28%). Against 46 measured levels of main-group defects in bulk crystals, placed in the middle of such stacks' channels, HSE06 gave a value for 43, and was 0.13 eV off on average (7% of the gap). That missed our marks, but beat predicting no change between like cases. Against 24 measured levels of transition metals placed likewise, HSE06 was 0.18 eV off on average (13% of the gap). That passed our check. Against 9 measured levels in insulators, which are less surely assigned, HSE06 gave a value for 7, and was 0.54 eV off on average (8% of the insulator's calculated gap), mostly too low. That missed our marks, but beat predicting no change between like cases. Against 36 measured valence offsets at insulators, HSE06 was 0.73 eV off on average (36% of their size), mostly too low. That missed our marks, but beat predicting no change between like cases. HSE06's isotropic hyperfine couplings were a median of 22% from 9 measured ones. That missed our marks, but beat predicting no change between like cases."], "members": [{"member": "6.1 Å into the GaN from interface 1, the Ga face, (0001), of GaN under Al₂SiO₅ (at Ga77, which was bonded to four N)", "note": "In HSE06's charge +4, +3 and +2 a neighbouring N has moved into the vacant site and left its own, which makes another defect. So a level between such a charge and another joins two different defects. A cell of twice the area moves HSE06's energy of charge +4 by +0.20 eV and +3 by +0.17 eV, so the values aren't converged to better than that.", "HSE06": 1.31, "HISS": 1.74, "TASK": 0.77, "r²SCAN": 0.85}, {"member": "3.5 Å into the GaN from interface 1, the Ga face, (0001), of GaN under Al₂SiO₅ (at Ga113, which was bonded to four N)", "note": "In HSE06 these two charges are never the lowest together. In HSE06's charge +4, +3 and +2 a neighbouring N has moved into the vacant site and left its own, which makes another defect. So a level between such a charge and another joins two different defects. In HSE06 these atoms have left their sites in the clean stack, by up to 2.5 Å: in charge +4, +3 and +2, O247; in charge +1, N128 and O247. The energies and levels of such a charge include that rearrangement. In charge +1 the atoms ended in different forms in HSE06 and r²SCAN, so part of their difference is one of structure. ", "HSE06": 1.54, "HISS": 2.03, "TASK": 0.98, "r²SCAN": 1.05}, {"member": "0.8 Å into the GaN from interface 1, the Ga face, (0001), of GaN under Al₂SiO₅ (at Ga141, which was bonded to three N and one O)", "note": "In HSE06 these two charges are never the lowest together. In HSE06's charge +4, +3 and +2 a neighbouring N has moved into the vacant site and left its own, which makes another defect. So a level between such a charge and another joins two different defects. In HSE06 these atoms have left their sites in the clean stack, by up to 1.8 Å: in charge +4, +3 and +2, O161. The energies and levels of such a charge include that rearrangement. A cell of twice the area moves HSE06's energy of charge +4 by +0.23 eV, +3 by +0.29 eV and +2 by +0.17 eV, so the values aren't converged to better than that. In a cell of twice the area, charge +2 relaxed to other bonds, which is part of its change there.", "HSE06": 1.31, "HISS": 1.84, "TASK": 0.7, "r²SCAN": 0.72}], "agreement": {"margin": 0.05, "HISS against HSE06": {"on_each_member's_sign": {"agree": 3, "disagree": 0}, "on_each_pair's_order": {"agree": 2, "disagree": 0, "too_close_to_tell": 1}, "mean_difference": 0.483, "mean_absolute_difference_as_percent_of_the_mean_size": 34.9, "mean_absolute_difference_in_changes_between_members_as_percent_of_their_mean_size": 43.5}, "TASK against HSE06": {"on_each_member's_sign": {"agree": 3, "disagree": 0}, "on_each_pair's_order": {"agree": 2, "disagree": 0, "too_close_to_tell": 1}, "mean_difference": -0.57, "mean_absolute_difference_as_percent_of_the_mean_size": 41.1, "mean_absolute_difference_in_changes_between_members_as_percent_of_their_mean_size": 30.4}, "r²SCAN against HSE06": {"on_each_member's_sign": {"agree": 3, "disagree": 0}, "on_each_pair's_order": {"agree": 2, "disagree": 0, "too_close_to_tell": 1}, "mean_difference": -0.513, "mean_absolute_difference_as_percent_of_the_mean_size": 37.0, "mean_absolute_difference_in_changes_between_members_as_percent_of_their_mean_size": 56.5}}}, {"quantity": "the level −1/−2, in eV over the valence edge of GaN", "methods_and_checks": ["Plane-wave PAW DFT, with waves that fade out about a cutoff of 510 eV and end at 561, the one k-point (¼, ¼, ¼) and 0.01 eV of Gaussian smearing. The meta-GGA r²SCAN and the screened hybrid HSE06 each relaxed all the atoms, at a fixed lattice. Each cell is a periodic stack of 200 to 350 atoms or so, and a charge's images are corrected for in a model of layered dielectrics. Each charge has the lowest form that a search found near that site with the charge kept at the defect. Where a level lies outside the stack's gap, one of its charges is only metastable, and may lie several eV over a form that gives its carrier to the bands. A layer's band edges are calculated apart, in the same functional on a k-mesh, and lined up by the potential at its inner atoms. They are the bulk material's, and lack a thin layer's confinement, though a monolayer's are those of the lone sheet. A crystal's have r²SCAN's shift from spin–orbit coupling, which nothing else has, and a glass's lie in the tails of its bands. Against 10 measured levels of dangling bonds at Si and SiC under SiO₂, HSE06 was 0.58 eV off on average (28% of the gap). That failed our check, as it did no better between like cases than predicting no change. On Si its +1/0 levels were on average 0.31 eV too low (28%), and its 0/−1 levels 0.13 eV too high (12%). On SiC those of a C adatom over a second-layer C, which may not be the measured centre, were 2.01 eV too high (62%). On the hollow site, which was tried afterwards, its +1/0 level was 0.43 eV too low (13%), and its 0/−1 level 0.92 eV too high (28%). Against 46 measured levels of main-group defects in bulk crystals, placed in the middle of such stacks' channels, HSE06 gave a value for 43, and was 0.13 eV off on average (7% of the gap). That missed our marks, but beat predicting no change between like cases. Against 24 measured levels of transition metals placed likewise, HSE06 was 0.18 eV off on average (13% of the gap). That passed our check. Against 9 measured levels in insulators, which are less surely assigned, HSE06 gave a value for 7, and was 0.54 eV off on average (8% of the insulator's calculated gap), mostly too low. That missed our marks, but beat predicting no change between like cases. Against 36 measured valence offsets at insulators, HSE06 was 0.73 eV off on average (36% of their size), mostly too low. That missed our marks, but beat predicting no change between like cases. HSE06's isotropic hyperfine couplings were a median of 22% from 9 measured ones. That missed our marks, but beat predicting no change between like cases."], "members": [{"member": "6.1 Å into the GaN from interface 1, the Ga face, (0001), of GaN under Al₂SiO₅ (at Ga77, which was bonded to four N)", "note": "In HSE06's charge +4, +3 and +2 a neighbouring N has moved into the vacant site and left its own, which makes another defect. So a level between such a charge and another joins two different defects. A cell of twice the area moves HSE06's energy of charge +4 by +0.20 eV and +3 by +0.17 eV, so the values aren't converged to better than that.", "HSE06": 1.75, "HISS": 2.22, "TASK": 1.22, "r²SCAN": 1.26}, {"member": "3.5 Å into the GaN from interface 1, the Ga face, (0001), of GaN under Al₂SiO₅ (at Ga113, which was bonded to four N)", "note": "In HSE06 these two charges are never the lowest together. In HSE06's charge +4, +3 and +2 a neighbouring N has moved into the vacant site and left its own, which makes another defect. So a level between such a charge and another joins two different defects. In HSE06 these atoms have left their sites in the clean stack, by up to 2.5 Å: in charge +4, +3 and +2, O247; in charge +1, N128 and O247. The energies and levels of such a charge include that rearrangement. In charge +1 the atoms ended in different forms in HSE06 and r²SCAN, so part of their difference is one of structure. ", "HSE06": 1.88, "HISS": 2.33, "TASK": 1.37, "r²SCAN": 1.42}, {"member": "0.8 Å into the GaN from interface 1, the Ga face, (0001), of GaN under Al₂SiO₅ (at Ga141, which was bonded to three N and one O)", "note": "In HSE06's charge +4, +3 and +2 a neighbouring N has moved into the vacant site and left its own, which makes another defect. So a level between such a charge and another joins two different defects. In HSE06 these atoms have left their sites in the clean stack, by up to 1.8 Å: in charge +4, +3 and +2, O161. The energies and levels of such a charge include that rearrangement. A cell of twice the area moves HSE06's energy of charge +4 by +0.23 eV, +3 by +0.29 eV and +2 by +0.17 eV, so the values aren't converged to better than that. In a cell of twice the area, charge +2 relaxed to other bonds, which is part of its change there.", "HSE06": 1.88, "HISS": 2.38, "TASK": 1.33, "r²SCAN": 1.41}], "agreement": {"margin": 0.05, "HISS against HSE06": {"on_each_member's_sign": {"agree": 3, "disagree": 0}, "on_each_pair's_order": {"agree": 2, "disagree": 0, "too_close_to_tell": 1}, "mean_difference": 0.473, "mean_absolute_difference_as_percent_of_the_mean_size": 25.8, "mean_absolute_difference_in_changes_between_members_as_percent_of_their_mean_size": 38.5}, "TASK against HSE06": {"on_each_member's_sign": {"agree": 3, "disagree": 0}, "on_each_pair's_order": {"agree": 2, "disagree": 0, "too_close_to_tell": 1}, "mean_difference": -0.53, "mean_absolute_difference_as_percent_of_the_mean_size": 28.9, "mean_absolute_difference_in_changes_between_members_as_percent_of_their_mean_size": 30.8}, "r²SCAN against HSE06": {"on_each_member's_sign": {"agree": 3, "disagree": 0}, "on_each_pair's_order": {"agree": 2, "disagree": 0, "too_close_to_tell": 1}, "mean_difference": -0.473, "mean_absolute_difference_as_percent_of_the_mean_size": 25.8, "mean_absolute_difference_in_changes_between_members_as_percent_of_their_mean_size": 23.1}}}, {"quantity": "the level −2/−3, in eV over the valence edge of GaN", "methods_and_checks": ["Plane-wave PAW DFT, with waves that fade out about a cutoff of 510 eV and end at 561, the one k-point (¼, ¼, ¼) and 0.01 eV of Gaussian smearing. The meta-GGA r²SCAN and the screened hybrid HSE06 each relaxed all the atoms, at a fixed lattice. Each cell is a periodic stack of 200 to 350 atoms or so, and a charge's images are corrected for in a model of layered dielectrics. Each charge has the lowest form that a search found near that site with the charge kept at the defect. Where a level lies outside the stack's gap, one of its charges is only metastable, and may lie several eV over a form that gives its carrier to the bands. A layer's band edges are calculated apart, in the same functional on a k-mesh, and lined up by the potential at its inner atoms. They are the bulk material's, and lack a thin layer's confinement, though a monolayer's are those of the lone sheet. A crystal's have r²SCAN's shift from spin–orbit coupling, which nothing else has, and a glass's lie in the tails of its bands. Against 10 measured levels of dangling bonds at Si and SiC under SiO₂, HSE06 was 0.58 eV off on average (28% of the gap). That failed our check, as it did no better between like cases than predicting no change. On Si its +1/0 levels were on average 0.31 eV too low (28%), and its 0/−1 levels 0.13 eV too high (12%). On SiC those of a C adatom over a second-layer C, which may not be the measured centre, were 2.01 eV too high (62%). On the hollow site, which was tried afterwards, its +1/0 level was 0.43 eV too low (13%), and its 0/−1 level 0.92 eV too high (28%). Against 46 measured levels of main-group defects in bulk crystals, placed in the middle of such stacks' channels, HSE06 gave a value for 43, and was 0.13 eV off on average (7% of the gap). That missed our marks, but beat predicting no change between like cases. Against 24 measured levels of transition metals placed likewise, HSE06 was 0.18 eV off on average (13% of the gap). That passed our check. Against 9 measured levels in insulators, which are less surely assigned, HSE06 gave a value for 7, and was 0.54 eV off on average (8% of the insulator's calculated gap), mostly too low. That missed our marks, but beat predicting no change between like cases. Against 36 measured valence offsets at insulators, HSE06 was 0.73 eV off on average (36% of their size), mostly too low. That missed our marks, but beat predicting no change between like cases. HSE06's isotropic hyperfine couplings were a median of 22% from 9 measured ones. That missed our marks, but beat predicting no change between like cases."], "members": [{"member": "6.1 Å into the GaN from interface 1, the Ga face, (0001), of GaN under Al₂SiO₅ (at Ga77, which was bonded to four N)", "note": "In HSE06's charge +4, +3 and +2 a neighbouring N has moved into the vacant site and left its own, which makes another defect. So a level between such a charge and another joins two different defects. A cell of twice the area moves HSE06's energy of charge +4 by +0.20 eV and +3 by +0.17 eV, so the values aren't converged to better than that.", "HSE06": 2.15, "HISS": 2.62, "TASK": 1.64, "r²SCAN": 1.67}, {"member": "3.5 Å into the GaN from interface 1, the Ga face, (0001), of GaN under Al₂SiO₅ (at Ga113, which was bonded to four N)", "note": "In HSE06's charge +4, +3 and +2 a neighbouring N has moved into the vacant site and left its own, which makes another defect. So a level between such a charge and another joins two different defects. In HSE06 these atoms have left their sites in the clean stack, by up to 2.5 Å: in charge +4, +3 and +2, O247; in charge +1, N128 and O247. The energies and levels of such a charge include that rearrangement. In charge +1 the atoms ended in different forms in HSE06 and r²SCAN, so part of their difference is one of structure. ", "HSE06": 2.43, "HISS": 2.9, "TASK": 1.93, "r²SCAN": 1.95}, {"member": "0.8 Å into the GaN from interface 1, the Ga face, (0001), of GaN under Al₂SiO₅ (at Ga141, which was bonded to three N and one O)", "note": "In HSE06's charge +4, +3 and +2 a neighbouring N has moved into the vacant site and left its own, which makes another defect. So a level between such a charge and another joins two different defects. In HSE06 these atoms have left their sites in the clean stack, by up to 1.8 Å: in charge +4, +3 and +2, O161. The energies and levels of such a charge include that rearrangement. A cell of twice the area moves HSE06's energy of charge +4 by +0.23 eV, +3 by +0.29 eV and +2 by +0.17 eV, so the values aren't converged to better than that. In a cell of twice the area, charge +2 relaxed to other bonds, which is part of its change there.", "HSE06": 2.58, "HISS": 3.11, "TASK": 2.08, "r²SCAN": 2.07}], "agreement": {"margin": 0.05, "HISS against HSE06": {"on_each_member's_sign": {"agree": 3, "disagree": 0}, "on_each_pair's_order": {"agree": 3, "disagree": 0}, "mean_difference": 0.49, "mean_absolute_difference_as_percent_of_the_mean_size": 20.5, "mean_absolute_difference_in_changes_between_members_as_percent_of_their_mean_size": 14.0}, "TASK against HSE06": {"on_each_member's_sign": {"agree": 3, "disagree": 0}, "on_each_pair's_order": {"agree": 3, "disagree": 0}, "mean_difference": -0.503, "mean_absolute_difference_as_percent_of_the_mean_size": 21.1, "mean_absolute_difference_in_changes_between_members_as_percent_of_their_mean_size": 2.3}, "r²SCAN against HSE06": {"on_each_member's_sign": {"agree": 3, "disagree": 0}, "on_each_pair's_order": {"agree": 3, "disagree": 0}, "mean_difference": -0.49, "mean_absolute_difference_as_percent_of_the_mean_size": 20.5, "mean_absolute_difference_in_changes_between_members_as_percent_of_their_mean_size": 7.0}}}, {"quantity": "the formation energy of charge +4, in eV, with atoms exchanged with their elements and the Fermi level at the valence edge of GaN", "methods_and_checks": ["Plane-wave PAW DFT, with waves that fade out about a cutoff of 510 eV and end at 561, the one k-point (¼, ¼, ¼) and 0.01 eV of Gaussian smearing. The meta-GGA r²SCAN and the screened hybrid HSE06 each relaxed all the atoms, at a fixed lattice. Each cell is a periodic stack of 200 to 350 atoms or so, and a charge's images are corrected for in a model of layered dielectrics. Each charge has the lowest form that a search found near that site with the charge kept at the defect. Where a level lies outside the stack's gap, one of its charges is only metastable, and may lie several eV over a form that gives its carrier to the bands. A layer's band edges are calculated apart, in the same functional on a k-mesh, and lined up by the potential at its inner atoms. They are the bulk material's, and lack a thin layer's confinement, though a monolayer's are those of the lone sheet. A crystal's have r²SCAN's shift from spin–orbit coupling, which nothing else has, and a glass's lie in the tails of its bands. Against 10 measured levels of dangling bonds at Si and SiC under SiO₂, HSE06 was 0.58 eV off on average (28% of the gap). That failed our check, as it did no better between like cases than predicting no change. On Si its +1/0 levels were on average 0.31 eV too low (28%), and its 0/−1 levels 0.13 eV too high (12%). On SiC those of a C adatom over a second-layer C, which may not be the measured centre, were 2.01 eV too high (62%). On the hollow site, which was tried afterwards, its +1/0 level was 0.43 eV too low (13%), and its 0/−1 level 0.92 eV too high (28%). Against 46 measured levels of main-group defects in bulk crystals, placed in the middle of such stacks' channels, HSE06 gave a value for 43, and was 0.13 eV off on average (7% of the gap). That missed our marks, but beat predicting no change between like cases. Against 24 measured levels of transition metals placed likewise, HSE06 was 0.18 eV off on average (13% of the gap). That passed our check. Against 9 measured levels in insulators, which are less surely assigned, HSE06 gave a value for 7, and was 0.54 eV off on average (8% of the insulator's calculated gap), mostly too low. That missed our marks, but beat predicting no change between like cases. Against 36 measured valence offsets at insulators, HSE06 was 0.73 eV off on average (36% of their size), mostly too low. That missed our marks, but beat predicting no change between like cases. HSE06's isotropic hyperfine couplings were a median of 22% from 9 measured ones. That missed our marks, but beat predicting no change between like cases."], "members": [{"member": "6.1 Å into the GaN from interface 1, the Ga face, (0001), of GaN under Al₂SiO₅ (at Ga77, which was bonded to four N)", "note": "In HSE06's charge +4, +3 and +2 a neighbouring N has moved into the vacant site and left its own, which makes another defect. So a level between such a charge and another joins two different defects. A cell of twice the area moves HSE06's energy of charge +4 by +0.20 eV and +3 by +0.17 eV, so the values aren't converged to better than that.", "HSE06": 5.03, "HISS": 4.14, "r²SCAN": 7.35}, {"member": "3.5 Å into the GaN from interface 1, the Ga face, (0001), of GaN under Al₂SiO₅ (at Ga113, which was bonded to four N)", "note": "In HSE06's charge +4, +3 and +2 a neighbouring N has moved into the vacant site and left its own, which makes another defect. So a level between such a charge and another joins two different defects. In HSE06 these atoms have left their sites in the clean stack, by up to 2.5 Å: in charge +4, +3 and +2, O247; in charge +1, N128 and O247. The energies and levels of such a charge include that rearrangement. In charge +1 the atoms ended in different forms in HSE06 and r²SCAN, so part of their difference is one of structure. ", "HSE06": 1.56, "HISS": 0.71, "r²SCAN": 4.04}, {"member": "0.8 Å into the GaN from interface 1, the Ga face, (0001), of GaN under Al₂SiO₅ (at Ga141, which was bonded to three N and one O)", "note": "In HSE06's charge +4, +3 and +2 a neighbouring N has moved into the vacant site and left its own, which makes another defect. So a level between such a charge and another joins two different defects. In HSE06 these atoms have left their sites in the clean stack, by up to 1.8 Å: in charge +4, +3 and +2, O161. The energies and levels of such a charge include that rearrangement. A cell of twice the area moves HSE06's energy of charge +4 by +0.23 eV, +3 by +0.29 eV and +2 by +0.17 eV, so the values aren't converged to better than that. In a cell of twice the area, charge +2 relaxed to other bonds, which is part of its change there.", "HSE06": 3.29, "HISS": 2.18, "r²SCAN": 5.67}], "agreement": {"margin": 0.05, "all methods": {"on_each_member's_sign": {"agree": 3, "disagree": 0}, "on_each_pair's_order": {"agree": 3, "disagree": 0}}, "HISS against HSE06": {"on_each_member's_sign": {"agree": 3, "disagree": 0}, "on_each_pair's_order": {"agree": 3, "disagree": 0}, "mean_difference": -0.95, "mean_absolute_difference_as_percent_of_the_mean_size": 28.8, "mean_absolute_difference_in_changes_between_members_as_percent_of_their_mean_size": 7.5}, "r²SCAN against HSE06": {"on_each_member's_sign": {"agree": 3, "disagree": 0}, "on_each_pair's_order": {"agree": 3, "disagree": 0}, "mean_difference": 2.39, "mean_absolute_difference_as_percent_of_the_mean_size": 72.7, "mean_absolute_difference_in_changes_between_members_as_percent_of_their_mean_size": 4.6}}}, {"quantity": "the formation energy of charge +3, in eV, with atoms exchanged with their elements and the Fermi level at the valence edge of GaN", "methods_and_checks": ["Plane-wave PAW DFT, with waves that fade out about a cutoff of 510 eV and end at 561, the one k-point (¼, ¼, ¼) and 0.01 eV of Gaussian smearing. The meta-GGA r²SCAN and the screened hybrid HSE06 each relaxed all the atoms, at a fixed lattice. Each cell is a periodic stack of 200 to 350 atoms or so, and a charge's images are corrected for in a model of layered dielectrics. Each charge has the lowest form that a search found near that site with the charge kept at the defect. Where a level lies outside the stack's gap, one of its charges is only metastable, and may lie several eV over a form that gives its carrier to the bands. A layer's band edges are calculated apart, in the same functional on a k-mesh, and lined up by the potential at its inner atoms. They are the bulk material's, and lack a thin layer's confinement, though a monolayer's are those of the lone sheet. A crystal's have r²SCAN's shift from spin–orbit coupling, which nothing else has, and a glass's lie in the tails of its bands. Against 10 measured levels of dangling bonds at Si and SiC under SiO₂, HSE06 was 0.58 eV off on average (28% of the gap). That failed our check, as it did no better between like cases than predicting no change. On Si its +1/0 levels were on average 0.31 eV too low (28%), and its 0/−1 levels 0.13 eV too high (12%). On SiC those of a C adatom over a second-layer C, which may not be the measured centre, were 2.01 eV too high (62%). On the hollow site, which was tried afterwards, its +1/0 level was 0.43 eV too low (13%), and its 0/−1 level 0.92 eV too high (28%). Against 46 measured levels of main-group defects in bulk crystals, placed in the middle of such stacks' channels, HSE06 gave a value for 43, and was 0.13 eV off on average (7% of the gap). That missed our marks, but beat predicting no change between like cases. Against 24 measured levels of transition metals placed likewise, HSE06 was 0.18 eV off on average (13% of the gap). That passed our check. Against 9 measured levels in insulators, which are less surely assigned, HSE06 gave a value for 7, and was 0.54 eV off on average (8% of the insulator's calculated gap), mostly too low. That missed our marks, but beat predicting no change between like cases. Against 36 measured valence offsets at insulators, HSE06 was 0.73 eV off on average (36% of their size), mostly too low. That missed our marks, but beat predicting no change between like cases. HSE06's isotropic hyperfine couplings were a median of 22% from 9 measured ones. That missed our marks, but beat predicting no change between like cases."], "members": [{"member": "6.1 Å into the GaN from interface 1, the Ga face, (0001), of GaN under Al₂SiO₅ (at Ga77, which was bonded to four N)", "note": "In HSE06's charge +4, +3 and +2 a neighbouring N has moved into the vacant site and left its own, which makes another defect. So a level between such a charge and another joins two different defects. A cell of twice the area moves HSE06's energy of charge +4 by +0.20 eV and +3 by +0.17 eV, so the values aren't converged to better than that.", "HSE06": 5.12, "HISS": 4.66, "r²SCAN": 6.95}, {"member": "3.5 Å into the GaN from interface 1, the Ga face, (0001), of GaN under Al₂SiO₅ (at Ga113, which was bonded to four N)", "note": "In HSE06's charge +4, +3 and +2 a neighbouring N has moved into the vacant site and left its own, which makes another defect. So a level between such a charge and another joins two different defects. In HSE06 these atoms have left their sites in the clean stack, by up to 2.5 Å: in charge +4, +3 and +2, O247; in charge +1, N128 and O247. The energies and levels of such a charge include that rearrangement. In charge +1 the atoms ended in different forms in HSE06 and r²SCAN, so part of their difference is one of structure. ", "HSE06": 2.12, "HISS": 1.67, "r²SCAN": 4.03}, {"member": "0.8 Å into the GaN from interface 1, the Ga face, (0001), of GaN under Al₂SiO₅ (at Ga141, which was bonded to three N and one O)", "note": "In HSE06's charge +4, +3 and +2 a neighbouring N has moved into the vacant site and left its own, which makes another defect. So a level between such a charge and another joins two different defects. In HSE06 these atoms have left their sites in the clean stack, by up to 1.8 Å: in charge +4, +3 and +2, O161. The energies and levels of such a charge include that rearrangement. A cell of twice the area moves HSE06's energy of charge +4 by +0.23 eV, +3 by +0.29 eV and +2 by +0.17 eV, so the values aren't converged to better than that. In a cell of twice the area, charge +2 relaxed to other bonds, which is part of its change there.", "HSE06": 3.37, "HISS": 2.77, "r²SCAN": 5.19}], "agreement": {"margin": 0.05, "all methods": {"on_each_member's_sign": {"agree": 3, "disagree": 0}, "on_each_pair's_order": {"agree": 3, "disagree": 0}}, "HISS against HSE06": {"on_each_member's_sign": {"agree": 3, "disagree": 0}, "on_each_pair's_order": {"agree": 3, "disagree": 0}, "mean_difference": -0.503, "mean_absolute_difference_as_percent_of_the_mean_size": 14.2, "mean_absolute_difference_in_changes_between_members_as_percent_of_their_mean_size": 5.0}, "r²SCAN against HSE06": {"on_each_member's_sign": {"agree": 3, "disagree": 0}, "on_each_pair's_order": {"agree": 3, "disagree": 0}, "mean_difference": 1.85, "mean_absolute_difference_as_percent_of_the_mean_size": 52.4, "mean_absolute_difference_in_changes_between_members_as_percent_of_their_mean_size": 3.0}}}, {"quantity": "the formation energy of charge +2, in eV, with atoms exchanged with their elements and the Fermi level at the valence edge of GaN", "methods_and_checks": ["Plane-wave PAW DFT, with waves that fade out about a cutoff of 510 eV and end at 561, the one k-point (¼, ¼, ¼) and 0.01 eV of Gaussian smearing. The meta-GGA r²SCAN and the screened hybrid HSE06 each relaxed all the atoms, at a fixed lattice. Each cell is a periodic stack of 200 to 350 atoms or so, and a charge's images are corrected for in a model of layered dielectrics. Each charge has the lowest form that a search found near that site with the charge kept at the defect. Where a level lies outside the stack's gap, one of its charges is only metastable, and may lie several eV over a form that gives its carrier to the bands. A layer's band edges are calculated apart, in the same functional on a k-mesh, and lined up by the potential at its inner atoms. They are the bulk material's, and lack a thin layer's confinement, though a monolayer's are those of the lone sheet. A crystal's have r²SCAN's shift from spin–orbit coupling, which nothing else has, and a glass's lie in the tails of its bands. Against 10 measured levels of dangling bonds at Si and SiC under SiO₂, HSE06 was 0.58 eV off on average (28% of the gap). That failed our check, as it did no better between like cases than predicting no change. On Si its +1/0 levels were on average 0.31 eV too low (28%), and its 0/−1 levels 0.13 eV too high (12%). On SiC those of a C adatom over a second-layer C, which may not be the measured centre, were 2.01 eV too high (62%). On the hollow site, which was tried afterwards, its +1/0 level was 0.43 eV too low (13%), and its 0/−1 level 0.92 eV too high (28%). Against 46 measured levels of main-group defects in bulk crystals, placed in the middle of such stacks' channels, HSE06 gave a value for 43, and was 0.13 eV off on average (7% of the gap). That missed our marks, but beat predicting no change between like cases. Against 24 measured levels of transition metals placed likewise, HSE06 was 0.18 eV off on average (13% of the gap). That passed our check. Against 9 measured levels in insulators, which are less surely assigned, HSE06 gave a value for 7, and was 0.54 eV off on average (8% of the insulator's calculated gap), mostly too low. That missed our marks, but beat predicting no change between like cases. Against 36 measured valence offsets at insulators, HSE06 was 0.73 eV off on average (36% of their size), mostly too low. That missed our marks, but beat predicting no change between like cases. HSE06's isotropic hyperfine couplings were a median of 22% from 9 measured ones. That missed our marks, but beat predicting no change between like cases."], "members": [{"member": "6.1 Å into the GaN from interface 1, the Ga face, (0001), of GaN under Al₂SiO₅ (at Ga77, which was bonded to four N)", "note": "In HSE06's charge +4, +3 and +2 a neighbouring N has moved into the vacant site and left its own, which makes another defect. So a level between such a charge and another joins two different defects. A cell of twice the area moves HSE06's energy of charge +4 by +0.20 eV and +3 by +0.17 eV, so the values aren't converged to better than that.", "HSE06": 6.18, "HISS": 6.02, "r²SCAN": 7.41}, {"member": "3.5 Å into the GaN from interface 1, the Ga face, (0001), of GaN under Al₂SiO₅ (at Ga113, which was bonded to four N)", "note": "In HSE06's charge +4, +3 and +2 a neighbouring N has moved into the vacant site and left its own, which makes another defect. So a level between such a charge and another joins two different defects. In HSE06 these atoms have left their sites in the clean stack, by up to 2.5 Å: in charge +4, +3 and +2, O247; in charge +1, N128 and O247. The energies and levels of such a charge include that rearrangement. In charge +1 the atoms ended in different forms in HSE06 and r²SCAN, so part of their difference is one of structure. ", "HSE06": 3.54, "HISS": 3.3, "r²SCAN": 4.79}, {"member": "0.8 Å into the GaN from interface 1, the Ga face, (0001), of GaN under Al₂SiO₅ (at Ga141, which was bonded to three N and one O)", "note": "In HSE06's charge +4, +3 and +2 a neighbouring N has moved into the vacant site and left its own, which makes another defect. So a level between such a charge and another joins two different defects. In HSE06 these atoms have left their sites in the clean stack, by up to 1.8 Å: in charge +4, +3 and +2, O161. The energies and levels of such a charge include that rearrangement. A cell of twice the area moves HSE06's energy of charge +4 by +0.23 eV, +3 by +0.29 eV and +2 by +0.17 eV, so the values aren't converged to better than that. In a cell of twice the area, charge +2 relaxed to other bonds, which is part of its change there.", "HSE06": 4.86, "HISS": 4.56, "r²SCAN": 6.08}], "agreement": {"margin": 0.05, "all methods": {"on_each_member's_sign": {"agree": 3, "disagree": 0}, "on_each_pair's_order": {"agree": 3, "disagree": 0}}, "HISS against HSE06": {"on_each_member's_sign": {"agree": 3, "disagree": 0}, "on_each_pair's_order": {"agree": 3, "disagree": 0}, "mean_difference": -0.233, "mean_absolute_difference_as_percent_of_the_mean_size": 4.8, "mean_absolute_difference_in_changes_between_members_as_percent_of_their_mean_size": 5.3}, "r²SCAN against HSE06": {"on_each_member's_sign": {"agree": 3, "disagree": 0}, "on_each_pair's_order": {"agree": 3, "disagree": 0}, "mean_difference": 1.23, "mean_absolute_difference_as_percent_of_the_mean_size": 25.4, "mean_absolute_difference_in_changes_between_members_as_percent_of_their_mean_size": 1.1}}}, {"quantity": "the formation energy of charge +1, in eV, with atoms exchanged with their elements and the Fermi level at the valence edge of GaN", "methods_and_checks": ["Plane-wave PAW DFT, with waves that fade out about a cutoff of 510 eV and end at 561, the one k-point (¼, ¼, ¼) and 0.01 eV of Gaussian smearing. The meta-GGA r²SCAN and the screened hybrid HSE06 each relaxed all the atoms, at a fixed lattice. Each cell is a periodic stack of 200 to 350 atoms or so, and a charge's images are corrected for in a model of layered dielectrics. Each charge has the lowest form that a search found near that site with the charge kept at the defect. Where a level lies outside the stack's gap, one of its charges is only metastable, and may lie several eV over a form that gives its carrier to the bands. A layer's band edges are calculated apart, in the same functional on a k-mesh, and lined up by the potential at its inner atoms. They are the bulk material's, and lack a thin layer's confinement, though a monolayer's are those of the lone sheet. A crystal's have r²SCAN's shift from spin–orbit coupling, which nothing else has, and a glass's lie in the tails of its bands. Against 10 measured levels of dangling bonds at Si and SiC under SiO₂, HSE06 was 0.58 eV off on average (28% of the gap). That failed our check, as it did no better between like cases than predicting no change. On Si its +1/0 levels were on average 0.31 eV too low (28%), and its 0/−1 levels 0.13 eV too high (12%). On SiC those of a C adatom over a second-layer C, which may not be the measured centre, were 2.01 eV too high (62%). On the hollow site, which was tried afterwards, its +1/0 level was 0.43 eV too low (13%), and its 0/−1 level 0.92 eV too high (28%). Against 46 measured levels of main-group defects in bulk crystals, placed in the middle of such stacks' channels, HSE06 gave a value for 43, and was 0.13 eV off on average (7% of the gap). That missed our marks, but beat predicting no change between like cases. Against 24 measured levels of transition metals placed likewise, HSE06 was 0.18 eV off on average (13% of the gap). That passed our check. Against 9 measured levels in insulators, which are less surely assigned, HSE06 gave a value for 7, and was 0.54 eV off on average (8% of the insulator's calculated gap), mostly too low. That missed our marks, but beat predicting no change between like cases. Against 36 measured valence offsets at insulators, HSE06 was 0.73 eV off on average (36% of their size), mostly too low. That missed our marks, but beat predicting no change between like cases. HSE06's isotropic hyperfine couplings were a median of 22% from 9 measured ones. That missed our marks, but beat predicting no change between like cases."], "members": [{"member": "6.1 Å into the GaN from interface 1, the Ga face, (0001), of GaN under Al₂SiO₅ (at Ga77, which was bonded to four N)", "note": "In HSE06's charge +4, +3 and +2 a neighbouring N has moved into the vacant site and left its own, which makes another defect. So a level between such a charge and another joins two different defects. A cell of twice the area moves HSE06's energy of charge +4 by +0.20 eV and +3 by +0.17 eV, so the values aren't converged to better than that.", "HSE06": 7.14, "HISS": 6.73, "r²SCAN": 7.4}, {"member": "3.5 Å into the GaN from interface 1, the Ga face, (0001), of GaN under Al₂SiO₅ (at Ga113, which was bonded to four N)", "note": "In HSE06's charge +4, +3 and +2 a neighbouring N has moved into the vacant site and left its own, which makes another defect. So a level between such a charge and another joins two different defects. In HSE06 these atoms have left their sites in the clean stack, by up to 2.5 Å: in charge +4, +3 and +2, O247; in charge +1, N128 and O247. The energies and levels of such a charge include that rearrangement. In charge +1 the atoms ended in different forms in HSE06 and r²SCAN, so part of their difference is one of structure. ", "HSE06": 5.65, "HISS": 5.53, "r²SCAN": 6.31}, {"member": "0.8 Å into the GaN from interface 1, the Ga face, (0001), of GaN under Al₂SiO₅ (at Ga141, which was bonded to three N and one O)", "note": "In HSE06's charge +4, +3 and +2 a neighbouring N has moved into the vacant site and left its own, which makes another defect. So a level between such a charge and another joins two different defects. In HSE06 these atoms have left their sites in the clean stack, by up to 1.8 Å: in charge +4, +3 and +2, O161. The energies and levels of such a charge include that rearrangement. A cell of twice the area moves HSE06's energy of charge +4 by +0.23 eV, +3 by +0.29 eV and +2 by +0.17 eV, so the values aren't converged to better than that. In a cell of twice the area, charge +2 relaxed to other bonds, which is part of its change there.", "HSE06": 6.09, "HISS": 6.16, "r²SCAN": 6.83}], "agreement": {"margin": 0.05, "all methods": {"on_each_member's_sign": {"agree": 3, "disagree": 0}, "on_each_pair's_order": {"agree": 3, "disagree": 0}}, "HISS against HSE06": {"on_each_member's_sign": {"agree": 3, "disagree": 0}, "on_each_pair's_order": {"agree": 3, "disagree": 0}, "mean_difference": -0.153, "mean_absolute_difference_as_percent_of_the_mean_size": 3.2, "mean_absolute_difference_in_changes_between_members_as_percent_of_their_mean_size": 32.2}, "r²SCAN against HSE06": {"on_each_member's_sign": {"agree": 3, "disagree": 0}, "on_each_pair's_order": {"agree": 3, "disagree": 0}, "mean_difference": 0.553, "mean_absolute_difference_as_percent_of_the_mean_size": 8.8, "mean_absolute_difference_in_changes_between_members_as_percent_of_their_mean_size": 32.2}}}, {"quantity": "the formation energy of charge 0, in eV, with atoms exchanged with their elements", "methods_and_checks": ["Plane-wave PAW DFT, with waves that fade out about a cutoff of 510 eV and end at 561, the one k-point (¼, ¼, ¼) and 0.01 eV of Gaussian smearing. The meta-GGA r²SCAN and the screened hybrid HSE06 each relaxed all the atoms, at a fixed lattice. Each cell is a periodic stack of 200 to 350 atoms or so, and a charge's images are corrected for in a model of layered dielectrics. Each charge has the lowest form that a search found near that site with the charge kept at the defect. Where a level lies outside the stack's gap, one of its charges is only metastable, and may lie several eV over a form that gives its carrier to the bands. A layer's band edges are calculated apart, in the same functional on a k-mesh, and lined up by the potential at its inner atoms. They are the bulk material's, and lack a thin layer's confinement, though a monolayer's are those of the lone sheet. A crystal's have r²SCAN's shift from spin–orbit coupling, which nothing else has, and a glass's lie in the tails of its bands. Against 10 measured levels of dangling bonds at Si and SiC under SiO₂, HSE06 was 0.58 eV off on average (28% of the gap). That failed our check, as it did no better between like cases than predicting no change. On Si its +1/0 levels were on average 0.31 eV too low (28%), and its 0/−1 levels 0.13 eV too high (12%). On SiC those of a C adatom over a second-layer C, which may not be the measured centre, were 2.01 eV too high (62%). On the hollow site, which was tried afterwards, its +1/0 level was 0.43 eV too low (13%), and its 0/−1 level 0.92 eV too high (28%). Against 46 measured levels of main-group defects in bulk crystals, placed in the middle of such stacks' channels, HSE06 gave a value for 43, and was 0.13 eV off on average (7% of the gap). That missed our marks, but beat predicting no change between like cases. Against 24 measured levels of transition metals placed likewise, HSE06 was 0.18 eV off on average (13% of the gap). That passed our check. Against 9 measured levels in insulators, which are less surely assigned, HSE06 gave a value for 7, and was 0.54 eV off on average (8% of the insulator's calculated gap), mostly too low. That missed our marks, but beat predicting no change between like cases. Against 36 measured valence offsets at insulators, HSE06 was 0.73 eV off on average (36% of their size), mostly too low. That missed our marks, but beat predicting no change between like cases. HSE06's isotropic hyperfine couplings were a median of 22% from 9 measured ones. That missed our marks, but beat predicting no change between like cases."], "members": [{"member": "6.1 Å into the GaN from interface 1, the Ga face, (0001), of GaN under Al₂SiO₅ (at Ga77, which was bonded to four N)", "note": "In HSE06's charge +4, +3 and +2 a neighbouring N has moved into the vacant site and left its own, which makes another defect. So a level between such a charge and another joins two different defects. A cell of twice the area moves HSE06's energy of charge +4 by +0.20 eV and +3 by +0.17 eV, so the values aren't converged to better than that.", "HSE06": 7.83, "HISS": 7.94, "r²SCAN": 7.45}, {"member": "3.5 Å into the GaN from interface 1, the Ga face, (0001), of GaN under Al₂SiO₅ (at Ga113, which was bonded to four N)", "note": "In HSE06's charge +4, +3 and +2 a neighbouring N has moved into the vacant site and left its own, which makes another defect. So a level between such a charge and another joins two different defects. In HSE06 these atoms have left their sites in the clean stack, by up to 2.5 Å: in charge +4, +3 and +2, O247; in charge +1, N128 and O247. The energies and levels of such a charge include that rearrangement. In charge +1 the atoms ended in different forms in HSE06 and r²SCAN, so part of their difference is one of structure. ", "HSE06": 7.85, "HISS": 7.93, "r²SCAN": 7.47}, {"member": "0.8 Å into the GaN from interface 1, the Ga face, (0001), of GaN under Al₂SiO₅ (at Ga141, which was bonded to three N and one O)", "note": "In HSE06's charge +4, +3 and +2 a neighbouring N has moved into the vacant site and left its own, which makes another defect. So a level between such a charge and another joins two different defects. In HSE06 these atoms have left their sites in the clean stack, by up to 1.8 Å: in charge +4, +3 and +2, O161. The energies and levels of such a charge include that rearrangement. A cell of twice the area moves HSE06's energy of charge +4 by +0.23 eV, +3 by +0.29 eV and +2 by +0.17 eV, so the values aren't converged to better than that. In a cell of twice the area, charge +2 relaxed to other bonds, which is part of its change there.", "HSE06": 7.5, "HISS": 7.47, "r²SCAN": 7.34}], "agreement": {"margin": 0.05, "all methods": {"on_each_member's_sign": {"agree": 3, "disagree": 0}, "on_each_pair's_order": {"agree": 2, "disagree": 0, "too_close_to_tell": 1}}, "HISS against HSE06": {"on_each_member's_sign": {"agree": 3, "disagree": 0}, "on_each_pair's_order": {"agree": 2, "disagree": 0, "too_close_to_tell": 1}, "mean_difference": 0.0533, "mean_absolute_difference_as_percent_of_the_mean_size": 0.9, "mean_absolute_difference_in_changes_between_members_as_percent_of_their_mean_size": 40.0}, "r²SCAN against HSE06": {"on_each_member's_sign": {"agree": 3, "disagree": 0}, "on_each_pair's_order": {"agree": 2, "disagree": 0, "too_close_to_tell": 1}, "mean_difference": -0.307, "mean_absolute_difference_as_percent_of_the_mean_size": 4.0, "mean_absolute_difference_in_changes_between_members_as_percent_of_their_mean_size": 62.9}}}, {"quantity": "the formation energy of charge −1, in eV, with atoms exchanged with their elements and the Fermi level at the valence edge of GaN", "methods_and_checks": ["Plane-wave PAW DFT, with waves that fade out about a cutoff of 510 eV and end at 561, the one k-point (¼, ¼, ¼) and 0.01 eV of Gaussian smearing. The meta-GGA r²SCAN and the screened hybrid HSE06 each relaxed all the atoms, at a fixed lattice. Each cell is a periodic stack of 200 to 350 atoms or so, and a charge's images are corrected for in a model of layered dielectrics. Each charge has the lowest form that a search found near that site with the charge kept at the defect. Where a level lies outside the stack's gap, one of its charges is only metastable, and may lie several eV over a form that gives its carrier to the bands. A layer's band edges are calculated apart, in the same functional on a k-mesh, and lined up by the potential at its inner atoms. They are the bulk material's, and lack a thin layer's confinement, though a monolayer's are those of the lone sheet. A crystal's have r²SCAN's shift from spin–orbit coupling, which nothing else has, and a glass's lie in the tails of its bands. Against 10 measured levels of dangling bonds at Si and SiC under SiO₂, HSE06 was 0.58 eV off on average (28% of the gap). That failed our check, as it did no better between like cases than predicting no change. On Si its +1/0 levels were on average 0.31 eV too low (28%), and its 0/−1 levels 0.13 eV too high (12%). On SiC those of a C adatom over a second-layer C, which may not be the measured centre, were 2.01 eV too high (62%). On the hollow site, which was tried afterwards, its +1/0 level was 0.43 eV too low (13%), and its 0/−1 level 0.92 eV too high (28%). Against 46 measured levels of main-group defects in bulk crystals, placed in the middle of such stacks' channels, HSE06 gave a value for 43, and was 0.13 eV off on average (7% of the gap). That missed our marks, but beat predicting no change between like cases. Against 24 measured levels of transition metals placed likewise, HSE06 was 0.18 eV off on average (13% of the gap). That passed our check. Against 9 measured levels in insulators, which are less surely assigned, HSE06 gave a value for 7, and was 0.54 eV off on average (8% of the insulator's calculated gap), mostly too low. That missed our marks, but beat predicting no change between like cases. Against 36 measured valence offsets at insulators, HSE06 was 0.73 eV off on average (36% of their size), mostly too low. That missed our marks, but beat predicting no change between like cases. HSE06's isotropic hyperfine couplings were a median of 22% from 9 measured ones. That missed our marks, but beat predicting no change between like cases."], "members": [{"member": "6.1 Å into the GaN from interface 1, the Ga face, (0001), of GaN under Al₂SiO₅ (at Ga77, which was bonded to four N)", "note": "In HSE06's charge +4, +3 and +2 a neighbouring N has moved into the vacant site and left its own, which makes another defect. So a level between such a charge and another joins two different defects. A cell of twice the area moves HSE06's energy of charge +4 by +0.20 eV and +3 by +0.17 eV, so the values aren't converged to better than that.", "HSE06": 9.14, "HISS": 9.68, "r²SCAN": 8.3}, {"member": "3.5 Å into the GaN from interface 1, the Ga face, (0001), of GaN under Al₂SiO₅ (at Ga113, which was bonded to four N)", "note": "In HSE06's charge +4, +3 and +2 a neighbouring N has moved into the vacant site and left its own, which makes another defect. So a level between such a charge and another joins two different defects. In HSE06 these atoms have left their sites in the clean stack, by up to 2.5 Å: in charge +4, +3 and +2, O247; in charge +1, N128 and O247. The energies and levels of such a charge include that rearrangement. In charge +1 the atoms ended in different forms in HSE06 and r²SCAN, so part of their difference is one of structure. ", "HSE06": 9.39, "HISS": 9.96, "r²SCAN": 8.52}, {"member": "0.8 Å into the GaN from interface 1, the Ga face, (0001), of GaN under Al₂SiO₅ (at Ga141, which was bonded to three N and one O)", "note": "In HSE06's charge +4, +3 and +2 a neighbouring N has moved into the vacant site and left its own, which makes another defect. So a level between such a charge and another joins two different defects. In HSE06 these atoms have left their sites in the clean stack, by up to 1.8 Å: in charge +4, +3 and +2, O161. The energies and levels of such a charge include that rearrangement. A cell of twice the area moves HSE06's energy of charge +4 by +0.23 eV, +3 by +0.29 eV and +2 by +0.17 eV, so the values aren't converged to better than that. In a cell of twice the area, charge +2 relaxed to other bonds, which is part of its change there.", "HSE06": 8.81, "HISS": 9.31, "r²SCAN": 8.06}], "agreement": {"margin": 0.05, "all methods": {"on_each_member's_sign": {"agree": 3, "disagree": 0}, "on_each_pair's_order": {"agree": 3, "disagree": 0}}, "HISS against HSE06": {"on_each_member's_sign": {"agree": 3, "disagree": 0}, "on_each_pair's_order": {"agree": 3, "disagree": 0}, "mean_difference": 0.537, "mean_absolute_difference_as_percent_of_the_mean_size": 5.9, "mean_absolute_difference_in_changes_between_members_as_percent_of_their_mean_size": 12.1}, "r²SCAN against HSE06": {"on_each_member's_sign": {"agree": 3, "disagree": 0}, "on_each_pair's_order": {"agree": 3, "disagree": 0}, "mean_difference": -0.82, "mean_absolute_difference_as_percent_of_the_mean_size": 9.0, "mean_absolute_difference_in_changes_between_members_as_percent_of_their_mean_size": 20.7}}}, {"quantity": "the formation energy of charge −2, in eV, with atoms exchanged with their elements and the Fermi level at the valence edge of GaN", "methods_and_checks": ["Plane-wave PAW DFT, with waves that fade out about a cutoff of 510 eV and end at 561, the one k-point (¼, ¼, ¼) and 0.01 eV of Gaussian smearing. The meta-GGA r²SCAN and the screened hybrid HSE06 each relaxed all the atoms, at a fixed lattice. Each cell is a periodic stack of 200 to 350 atoms or so, and a charge's images are corrected for in a model of layered dielectrics. Each charge has the lowest form that a search found near that site with the charge kept at the defect. Where a level lies outside the stack's gap, one of its charges is only metastable, and may lie several eV over a form that gives its carrier to the bands. A layer's band edges are calculated apart, in the same functional on a k-mesh, and lined up by the potential at its inner atoms. They are the bulk material's, and lack a thin layer's confinement, though a monolayer's are those of the lone sheet. A crystal's have r²SCAN's shift from spin–orbit coupling, which nothing else has, and a glass's lie in the tails of its bands. Against 10 measured levels of dangling bonds at Si and SiC under SiO₂, HSE06 was 0.58 eV off on average (28% of the gap). That failed our check, as it did no better between like cases than predicting no change. On Si its +1/0 levels were on average 0.31 eV too low (28%), and its 0/−1 levels 0.13 eV too high (12%). On SiC those of a C adatom over a second-layer C, which may not be the measured centre, were 2.01 eV too high (62%). On the hollow site, which was tried afterwards, its +1/0 level was 0.43 eV too low (13%), and its 0/−1 level 0.92 eV too high (28%). Against 46 measured levels of main-group defects in bulk crystals, placed in the middle of such stacks' channels, HSE06 gave a value for 43, and was 0.13 eV off on average (7% of the gap). That missed our marks, but beat predicting no change between like cases. Against 24 measured levels of transition metals placed likewise, HSE06 was 0.18 eV off on average (13% of the gap). That passed our check. Against 9 measured levels in insulators, which are less surely assigned, HSE06 gave a value for 7, and was 0.54 eV off on average (8% of the insulator's calculated gap), mostly too low. That missed our marks, but beat predicting no change between like cases. Against 36 measured valence offsets at insulators, HSE06 was 0.73 eV off on average (36% of their size), mostly too low. That missed our marks, but beat predicting no change between like cases. HSE06's isotropic hyperfine couplings were a median of 22% from 9 measured ones. That missed our marks, but beat predicting no change between like cases."], "members": [{"member": "6.1 Å into the GaN from interface 1, the Ga face, (0001), of GaN under Al₂SiO₅ (at Ga77, which was bonded to four N)", "note": "In HSE06's charge +4, +3 and +2 a neighbouring N has moved into the vacant site and left its own, which makes another defect. So a level between such a charge and another joins two different defects. A cell of twice the area moves HSE06's energy of charge +4 by +0.20 eV and +3 by +0.17 eV, so the values aren't converged to better than that.", "HSE06": 10.89, "HISS": 11.91, "r²SCAN": 9.56}, {"member": "3.5 Å into the GaN from interface 1, the Ga face, (0001), of GaN under Al₂SiO₅ (at Ga113, which was bonded to four N)", "note": "In HSE06's charge +4, +3 and +2 a neighbouring N has moved into the vacant site and left its own, which makes another defect. So a level between such a charge and another joins two different defects. In HSE06 these atoms have left their sites in the clean stack, by up to 2.5 Å: in charge +4, +3 and +2, O247; in charge +1, N128 and O247. The energies and levels of such a charge include that rearrangement. In charge +1 the atoms ended in different forms in HSE06 and r²SCAN, so part of their difference is one of structure. ", "HSE06": 11.27, "HISS": 12.29, "r²SCAN": 9.95}, {"member": "0.8 Å into the GaN from interface 1, the Ga face, (0001), of GaN under Al₂SiO₅ (at Ga141, which was bonded to three N and one O)", "note": "In HSE06's charge +4, +3 and +2 a neighbouring N has moved into the vacant site and left its own, which makes another defect. So a level between such a charge and another joins two different defects. In HSE06 these atoms have left their sites in the clean stack, by up to 1.8 Å: in charge +4, +3 and +2, O161. The energies and levels of such a charge include that rearrangement. A cell of twice the area moves HSE06's energy of charge +4 by +0.23 eV, +3 by +0.29 eV and +2 by +0.17 eV, so the values aren't converged to better than that. In a cell of twice the area, charge +2 relaxed to other bonds, which is part of its change there.", "HSE06": 10.68, "HISS": 11.69, "r²SCAN": 9.47}], "agreement": {"margin": 0.05, "all methods": {"on_each_member's_sign": {"agree": 3, "disagree": 0}, "on_each_pair's_order": {"agree": 3, "disagree": 0}}, "HISS against HSE06": {"on_each_member's_sign": {"agree": 3, "disagree": 0}, "on_each_pair's_order": {"agree": 3, "disagree": 0}, "mean_difference": 1.02, "mean_absolute_difference_as_percent_of_the_mean_size": 9.3, "mean_absolute_difference_in_changes_between_members_as_percent_of_their_mean_size": 1.7}, "r²SCAN against HSE06": {"on_each_member's_sign": {"agree": 3, "disagree": 0}, "on_each_pair's_order": {"agree": 3, "disagree": 0}, "mean_difference": -1.29, "mean_absolute_difference_as_percent_of_the_mean_size": 11.8, "mean_absolute_difference_in_changes_between_members_as_percent_of_their_mean_size": 20.3}}}, {"quantity": "the formation energy of charge −3, in eV, with atoms exchanged with their elements and the Fermi level at the valence edge of GaN", "methods_and_checks": ["Plane-wave PAW DFT, with waves that fade out about a cutoff of 510 eV and end at 561, the one k-point (¼, ¼, ¼) and 0.01 eV of Gaussian smearing. The meta-GGA r²SCAN and the screened hybrid HSE06 each relaxed all the atoms, at a fixed lattice. Each cell is a periodic stack of 200 to 350 atoms or so, and a charge's images are corrected for in a model of layered dielectrics. Each charge has the lowest form that a search found near that site with the charge kept at the defect. Where a level lies outside the stack's gap, one of its charges is only metastable, and may lie several eV over a form that gives its carrier to the bands. A layer's band edges are calculated apart, in the same functional on a k-mesh, and lined up by the potential at its inner atoms. They are the bulk material's, and lack a thin layer's confinement, though a monolayer's are those of the lone sheet. A crystal's have r²SCAN's shift from spin–orbit coupling, which nothing else has, and a glass's lie in the tails of its bands. Against 10 measured levels of dangling bonds at Si and SiC under SiO₂, HSE06 was 0.58 eV off on average (28% of the gap). That failed our check, as it did no better between like cases than predicting no change. On Si its +1/0 levels were on average 0.31 eV too low (28%), and its 0/−1 levels 0.13 eV too high (12%). On SiC those of a C adatom over a second-layer C, which may not be the measured centre, were 2.01 eV too high (62%). On the hollow site, which was tried afterwards, its +1/0 level was 0.43 eV too low (13%), and its 0/−1 level 0.92 eV too high (28%). Against 46 measured levels of main-group defects in bulk crystals, placed in the middle of such stacks' channels, HSE06 gave a value for 43, and was 0.13 eV off on average (7% of the gap). That missed our marks, but beat predicting no change between like cases. Against 24 measured levels of transition metals placed likewise, HSE06 was 0.18 eV off on average (13% of the gap). That passed our check. Against 9 measured levels in insulators, which are less surely assigned, HSE06 gave a value for 7, and was 0.54 eV off on average (8% of the insulator's calculated gap), mostly too low. That missed our marks, but beat predicting no change between like cases. Against 36 measured valence offsets at insulators, HSE06 was 0.73 eV off on average (36% of their size), mostly too low. That missed our marks, but beat predicting no change between like cases. HSE06's isotropic hyperfine couplings were a median of 22% from 9 measured ones. That missed our marks, but beat predicting no change between like cases."], "members": [{"member": "6.1 Å into the GaN from interface 1, the Ga face, (0001), of GaN under Al₂SiO₅ (at Ga77, which was bonded to four N)", "note": "In HSE06's charge +4, +3 and +2 a neighbouring N has moved into the vacant site and left its own, which makes another defect. So a level between such a charge and another joins two different defects. A cell of twice the area moves HSE06's energy of charge +4 by +0.20 eV and +3 by +0.17 eV, so the values aren't converged to better than that.", "HSE06": 13.04, "HISS": 14.53, "r²SCAN": 11.24}, {"member": "3.5 Å into the GaN from interface 1, the Ga face, (0001), of GaN under Al₂SiO₅ (at Ga113, which was bonded to four N)", "note": "In HSE06's charge +4, +3 and +2 a neighbouring N has moved into the vacant site and left its own, which makes another defect. So a level between such a charge and another joins two different defects. In HSE06 these atoms have left their sites in the clean stack, by up to 2.5 Å: in charge +4, +3 and +2, O247; in charge +1, N128 and O247. The energies and levels of such a charge include that rearrangement. In charge +1 the atoms ended in different forms in HSE06 and r²SCAN, so part of their difference is one of structure. ", "HSE06": 13.7, "HISS": 15.19, "r²SCAN": 11.9}, {"member": "0.8 Å into the GaN from interface 1, the Ga face, (0001), of GaN under Al₂SiO₅ (at Ga141, which was bonded to three N and one O)", "note": "In HSE06's charge +4, +3 and +2 a neighbouring N has moved into the vacant site and left its own, which makes another defect. So a level between such a charge and another joins two different defects. In HSE06 these atoms have left their sites in the clean stack, by up to 1.8 Å: in charge +4, +3 and +2, O161. The energies and levels of such a charge include that rearrangement. A cell of twice the area moves HSE06's energy of charge +4 by +0.23 eV, +3 by +0.29 eV and +2 by +0.17 eV, so the values aren't converged to better than that. In a cell of twice the area, charge +2 relaxed to other bonds, which is part of its change there.", "HSE06": 13.26, "HISS": 14.8, "r²SCAN": 11.54}], "agreement": {"margin": 0.05, "all methods": {"on_each_member's_sign": {"agree": 3, "disagree": 0}, "on_each_pair's_order": {"agree": 3, "disagree": 0}}, "HISS against HSE06": {"on_each_member's_sign": {"agree": 3, "disagree": 0}, "on_each_pair's_order": {"agree": 3, "disagree": 0}, "mean_difference": 1.51, "mean_absolute_difference_as_percent_of_the_mean_size": 11.3, "mean_absolute_difference_in_changes_between_members_as_percent_of_their_mean_size": 7.6}, "r²SCAN against HSE06": {"on_each_member's_sign": {"agree": 3, "disagree": 0}, "on_each_pair's_order": {"agree": 3, "disagree": 0}, "mean_difference": -1.77, "mean_absolute_difference_as_percent_of_the_mean_size": 13.3, "mean_absolute_difference_in_changes_between_members_as_percent_of_their_mean_size": 12.1}}}]}